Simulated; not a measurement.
{"formula": "C12H10CdN2O4", "space_group": "I4_122", "property": "effective masses", "method": {"name": "r²SCAN+rVV10 without spin–orbit coupling or phonons, as the bare bands' conductivity masses, averaged over each edge's carriers at 300 K", "program": "The DFT code and BoltzTraP2 26.3.1", "known_error": "We have no test on bands as narrow as its holes', whose masses depend strongly on the functional, and whose real carriers often hop as small polarons, while in our tests the electrons' masses of 12 semiconductors were 8% off HSE06's."}, "notes": ["A carrier's mass is the harmonic mean over directions.", "The distance to the next band is the least at one k-point, among the states within 0.1 eV of the edge.", "Coordinates of k are in the reciprocal axes of the conventional cell.", "The remaining notes are on the crystal's structure and ground state.", "The gap in r²SCAN+rVV10 is typically 20 to 30% too narrow, by our tests."], "structure": {"cell": {"a": 8.242, "c": 17.449}, "sites": [["N", "8d", 0.199, 0.199, 0], ["H", "8f", 0.0429, 0.25, 0.125], ["H", "16g", 0.0438, 0.133, 0.2964], ["H", "16g", 0.0927, 0.7521, 0.7049], ["Cd", "4a", 0, 0, 0], ["C", "8d", 0.437, 0.437, 0], ["C", "8f", 0.9086, 0.25, 0.125], ["C", "16g", 0.0277, 0.2203, 0.5246], ["C", "16g", 0.1511, 0.166, 0.725], ["O", "16g", 0.1415, 0.6612, 0.3367]], "relaxed_in": "r²SCAN+rVV10", "starting_structure": "a measured one from the Crystallography Open Database"}, "values": {"electron_mass_mₑ": 2.2, "electron_masses_by_direction_mₑ": {"in the ab plane": 1.8, "along c": 4.4}, "electron_density_of_states_mass_mₑ": 2.2, "effective_density_of_conduction_states_at_300_K_per_cm3": 8.4e+19, "conduction_bottom_at": "Γ", "distance_to_the_next_conduction_band_eV": 0.05, "hole_mass_mₑ": 4.4, "hole_masses_by_direction_mₑ": {"in the ab plane": 7.0, "along c": 2.5}, "hole_density_of_states_mass_mₑ": 4.8, "effective_density_of_valence_states_at_300_K_per_cm3": 2.7e+20, "valence_top_at": "zone-boundary point k = (0, 0, 1)", "distance_to_the_next_valence_band_eV": 0.08}, "ground_state": {"method": "r²SCAN+rVV10", "program": "dft", "energy_above_hull_meV_per_atom": 193, "magnetic_order": "none"}, "run_times": {"this_property": ["r²SCAN+rVV10 single point with band energies, 5 runs (58 atoms, 16 k-points): from 19 s (bands at 18 k-points) to 2.8 min (bands at 320 k-points) on 16 vCPUs (AMD EPYC), summing to 6.4 min.", "BoltzTraP2, band interpolation and Boltzmann transport (58 atoms, 7 bands, 127 irreducible k-points): 4 s on 4 vCPUs (AMD EPYC).", "Together these used 1.7 vCPU-hours."]}}